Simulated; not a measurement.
{"formula": "C14H17BF2N4", "space_group": "P-1", "property": "relaxed structure and formation energy", "method": {"name": "r²SCAN+rVV10", "program": "dft", "known_error": "On molecular and organic crystals with hydrogen in our tests, none with a Hubbard U, it put 14 formation energies 0.1 eV per atom below their measured enthalpies, and made volumes 5% too small, on average. Its competing phases and elements may have used any of our builds. Put on one zero, their energies agreed within 0.13 meV per atom in nine of ten, but about one magnetic run in fifty ended in another state."}, "notes": ["The hull is built from a list of measured and predicted phases of these elements, in the same method. Most of those were relaxed by a learned potential and then loosely by DFT, which in a few left the potential's cell as it was.", "The formation energy leaves out zero-point energy, which matters with so much hydrogen.", "The cohesive energy is relative to free atoms, and not to free molecules.", "An organic compound can lie far above the hull and still keep, since its bonds change only over high barriers.", "The groups are judged by their atoms' distances, and leave out bonds to metals.", "A label such as C1 counts that element's sites, in the structure's order.", "The formation energy is relative to graphite, H₂ molecules, α-rhombohedral B, N₂ molecules and F₂ molecules.", "Our list of phases has no other structure of this formula, so none was compared."], "caution": "Some of these results are doubtful; see the notes after them.", "structure": {"cell": {"a": 7.135, "b": 7.422, "c": 13.011, "alpha": 96.19, "beta": 99.76, "gamma": 92.84}, "sites": [["C", "2i", 0.1317, 0.2552, 0.4519], ["C", "2i", 0.1789, 0.4249, 0.4219], ["C", "2i", 0.1932, 0.2713, 0.5608], ["C", "2i", 0.2037, 1.0008, 0.8229], ["C", "2i", 0.2083, 0.9312, 0.9168], ["C", "2i", 0.2084, 0.7843, 0.1077], ["C", "2i", 0.2579, 0.1845, 0.8204], ["C", "2i", 0.267, 0.5392, 0.5124], ["C", "2i", 0.2675, 0.0422, 0.0139], ["C", "2i", 0.3181, 0.2959, 0.9159], ["C", "2i", 0.3226, 0.2274, 0.0106], ["C", "2i", 0.3217, 0.8139, 0.4215], ["C", "2i", 0.3177, 0.092, 0.2042], ["C", "2i", 0.3445, 0.731, 0.5243], ["H", "2i", 0.0609, 0.1356, 0.4037], ["H", "2i", 0.0588, 0.7561, 0.0705], ["H", "2i", 0.1532, 0.4632, 0.3433], ["H", "2i", 0.1598, 0.9121, 0.7503], ["H", "2i", 0.1673, 0.7888, 0.9153], ["H", "2i", 0.1713, 0.8178, 0.3875], ["H", "2i", 0.2244, 0.755, 0.1886], ["H", "2i", 0.2184, 0.1997, 0.2071], ["H", "2i", 0.2753, 0.8116, 0.581], ["H", "2i", 0.2952, 0.6931, 0.0672], ["H", "2i", 0.3086, 0.0128, 0.2688], ["H", "2i", 0.3592, 0.4383, 0.9153], ["H", "2i", 0.3692, 0.3169, 0.0827], ["H", "2i", 0.3849, 0.953, 0.4347], ["H", "2i", 0.3912, 0.7361, 0.3646], ["H", "2i", 0.4618, 0.1565, 0.2147], ["H", "2i", 0.4957, 0.7365, 0.5602], ["B", "2i", 0.3228, 0.4651, 0.7158], ["N", "2i", 0.1821, 0.1641, 0.6371], ["N", "2i", 0.2515, 0.2593, 0.7273], ["N", "2i", 0.2754, 0.4432, 0.5957], ["N", "2i", 0.2717, 0.9728, 0.1063], ["F", "2i", 0.2156, 0.5882, 0.7634], ["F", "2i", 0.5148, 0.4974, 0.7574]], "relaxed_in": "r²SCAN+rVV10", "before_relaxation": {"source": "a measured one from the Crystallography Open Database", "space_group": "P-1", "cell": {"a": 7.341, "b": 7.57, "c": 13.138, "alpha": 96.13, "beta": 99.18, "gamma": 95.26}, "sites": [["C", "2i", 0.1353, 0.2419, 0.4573], ["C", "2i", 0.1817, 0.4096, 0.4265], ["C", "2i", 0.1903, 0.2632, 0.5651], ["C", "2i", 0.2003, 0.9953, 0.824], ["C", "2i", 0.206, 0.9244, 0.9165], ["C", "2i", 0.2117, 0.7743, 0.1054], ["C", "2i", 0.2524, 0.1776, 0.8226], ["C", "2i", 0.2627, 0.5276, 0.5157], ["C", "2i", 0.2653, 0.0333, 0.0131], ["C", "2i", 0.312, 0.2876, 0.9174], ["C", "2i", 0.3181, 0.2174, 0.0106], ["C", "2i", 0.3211, 0.7974, 0.4237], ["C", "2i", 0.323, 0.0758, 0.2027], ["C", "2i", 0.3376, 0.7198, 0.5267], ["H", "2i", 0.076, 0.132, 0.4133], ["H", "2i", 0.083, 0.746, 0.0744], ["H", "2i", 0.161, 0.44, 0.356], ["H", "2i", 0.161, 0.916, 0.7597], ["H", "2i", 0.167, 0.795, 0.9137], ["H", "2i", 0.188, 0.791, 0.3944], ["H", "2i", 0.226, 0.747, 0.1744], ["H", "2i", 0.238, 0.159, 0.2125], ["H", "2i", 0.273, 0.789, 0.5749], ["H", "2i", 0.288, 0.694, 0.0675], ["H", "2i", 0.328, 0.005, 0.2594], ["H", "2i", 0.347, 0.421, 0.9173], ["H", "2i", 0.359, 0.298, 0.075], ["H", "2i", 0.376, 0.927, 0.4368], ["H", "2i", 0.389, 0.728, 0.3774], ["H", "2i", 0.449, 0.137, 0.209], ["H", "2i", 0.468, 0.73, 0.5621], ["B", "2i", 0.3121, 0.4605, 0.7182], ["N", "2i", 0.1795, 0.1565, 0.6412], ["N", "2i", 0.2456, 0.254, 0.7302], ["N", "2i", 0.267, 0.4357, 0.5994], ["N", "2i", 0.2722, 0.9621, 0.1044], ["F", "2i", 0.2047, 0.5729, 0.765], ["F", "2i", 0.4976, 0.5019, 0.7589]]}}, "values": {"formation_energy_eV_per_atom": -0.27, "energy_above_hull_meV_per_atom": 198, "cohesive_energy_eV_per_atom": 4.87, "band_gap_eV": 1.01, "gap_is_direct": false, "least_direct_gap_eV": 1.03, "density_g_per_cm3": 1.43, "volume_Å3_per_atom": 8.86, "magnetic_order": "none", "covalent_groups_of_non_metals_per_formula_unit": {"C14H17BF2N4": 1}, "dimensions_of_bonding": 0, "is_polar": false, "nearest_neighbours_Å": {"C–H": 1.08, "N–N": 1.31, "C–N": 1.35, "B–F": 1.38}, "neighbours": {"C1, C2, C4, C5, C10 and C11": "1 H at 1.08 Å and 2 C at 1.37 to 1.42 Å (C–C–C 105 to 121°)", "C3": "2 N at 1.35 and 1.37 Å and 1 C at 1.40 Å", "C6 and C13": "3 H at 1.09 to 1.10 Å and 1 N at 1.45 Å", "C7, C8 and C9": "1 N at 1.36 to 1.38 Å and 2 C at 1.40 to 1.48 Å", "C12": "3 H at 1.09 Å and 1 C at 1.52 Å", "C14": "2 H at 1.10 Å (106° apart) and 2 C at 1.48 and 1.52 Å (C–C–C 113°)", "H1, H2, H3, H4, H5, H6, H7, H8, H9, H10, H11, H12, H13, H14, H15, H16 and H17": "1 C at 1.08 to 1.10 Å", "B": "2 F at 1.38 Å (111° apart) and 2 N at 1.53 and 1.62 Å", "N1": "1 N at 1.31 Å and 1 C at 1.35 Å (N–N–C 108°)", "N2": "1 N at 1.31 Å, 1 C at 1.38 Å (N–N–C 121°) and 1 B at 1.62 Å", "N3": "2 C at 1.36 and 1.37 Å (109° apart) and 1 B at 1.53 Å", "N4": "3 C (1 at 1.36 and 2 at 1.45 Å)", "F1 and F2": "1 B at 1.38 Å"}, "lowest_mixture_of_other_formulas": [{"formula": "C", "share_of_atoms": 0.329}, {"formula": "NH4F·NH3", "space_group": "Pca2_1", "share_of_atoms": 0.263, "formation_energy_eV_per_atom": -0.725, "structure_is_from": "the Materials Project"}, {"formula": "CH4", "space_group": "I-43m", "share_of_atoms": 0.197, "formation_energy_eV_per_atom": -0.258, "structure_is_from": "the Materials Project"}, {"formula": "NH4F", "space_group": "P-43m", "share_of_atoms": 0.158, "formation_energy_eV_per_atom": -0.962, "structure_is_from": "our own calculations"}, {"formula": "BN", "space_group": "P6_3/mmc", "share_of_atoms": 0.053, "formation_energy_eV_per_atom": -1.409, "structure_is_from": "the Materials Project"}], "energy_above_that_mixture_meV_per_atom": 198}, "measured": ["Measured at 150 K: a = 7.341 Å, b = 7.570 Å, c = 13.138 Å, α = 96.13°, β = 99.18° and γ = 95.26° (Lee et al., Organic letters, 2012; COD 1516081). The relaxed volume is 5.4% smaller. In the measured cell, the relaxed fractional coordinates put every atom but H within 0.14 Å of its measured place, and every H within 0.37 Å. A measured place of H is often rough, above all where it was found with X-rays, which hardly see H and put it too near the atom that it is bonded to."], "notes_on_the_results": {"notes": ["DFT reaches this structure both by itself and after a learned potential has taken the relaxation's first steps. No distortion of lower symmetry was looked for, except any that an order of spins or orbitals brings, so the crystal may be unstable against one.", "Its volume ends 5% smaller than in the measured structure from which it began. The calculation leaves out thermal and zero-point expansion.", "The strongest bonds, judged by their lengths, form separate C₁₄H₁₇BN₄F₂ groups, and the shortest contact between those is H–H at 2.18 Å. Between atoms other than H it is C–F at 3.07 Å.", "The NH₄F in the mixture lies 11 meV per atom below a measured form, which is in space group P6_3mc (COD 2107259).", "No moments survive from a start with parallel spins.", "The band gap is indirect, from the zone-boundary point k = (0.5, 0, 0) to the zone-boundary point k = (0.5, 0, −0.5). At their nearest, the two edges' k-points lie 0.25 Å⁻¹ apart. The least direct gap lies at the zone-boundary point k = (0.5, 0, 0). Here k is in the reciprocal axes of the conventional cell.", "In our tests on crystals of molecules, so narrow a gap in r²SCAN+rVV10 was typically 25 to 40% narrower than HSE06's, which may itself be too narrow."]}, "run_times": {"relaxation_and_ground_state": ["The learned potential PET-MAD, first guess at the structure, which DFT may not use (76 atoms): 57 s on 4 vCPUs (AMD EPYC).", "r²SCAN+rVV10 single point, 2 runs (76 atoms, 18 k-points, spin-polarised): 11 to 14 s each on 16 vCPUs (AMD EPYC).", "r²SCAN+rVV10 relaxation, 5 runs (76 atoms): from 9 s (18 k-points, 2 steps) to 50 s (18 k-points, 16 steps) on 16 vCPUs, summing to 2.6 min.", "r²SCAN+rVV10 single point with band energies, 3 runs (76 atoms, 18 k-points): from 14 s (bands at 30 k-points) to 48 s (bands at 94 k-points) on 16 vCPUs, summing to 88 s.", "Together these used 75 vCPU-minutes."]}}